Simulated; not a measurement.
{"formula": "ScMn6Ga2Ge4", "space_group": "P-6m2", "property": "magnetic moments under pressure", "method": {"name": "r²SCAN, from cells of slightly less and more volume with the shape and atoms relaxed, at 0 K", "program": "dft", "known_error": "In our tests of r²SCAN on three strongly magnetic metals, the net moment's fall with pressure was within 12% of the measured one in two of them, but three times too small in YFe₂, and in 29 crystals whose d ln m/d ln V was 1 or more, another meta-GGA found no magnetic order in half, and typically differed by a factor of two in the rest."}, "notes": ["r²SCAN can give V, Cr or Mn moments that are too large, or that the real metal lacks, and may then make it far too soft. In one test, on ten metals in which a third or more of the atoms were of those elements and had at least 1 μB, three bulk moduli were 24 to 43% below the measured ones, and the rest within 18%.", "The remaining notes are on the crystal's structure and ground state.", "A non-collinear magnetic order, of which none was calculated, may be lower.", "r²SCAN can give a metal moments that are too large, or that the real one lacks, and can choose the wrong order.", "r²SCAN's large moments on Mn made several metals' volumes over 5% too large in our tests."], "caution": "The crystal's structure or ground state is in some doubt; see the notes after the results.", "structure": {"cell": {"a": 5.211, "c": 8.235}, "sites": [["Sc", "1a", 0, 0, 0], ["Mn", "6n", 0.5017, 0.4983, 0.2493], ["Ga", "1c", "1/3", "2/3", 0], ["Ga", "1d", "1/3", "2/3", 0.5], ["Ge", "1e", "2/3", "1/3", 0], ["Ge", "1f", "2/3", "1/3", 0.5], ["Ge", "2g", 0, 0, 0.3404]], "relaxed_in": "r²SCAN", "starting_structure": "a calculated one, made by putting other elements into a structure from the Materials Project or the Crystallography Open Database and relaxing it with the learned potential PET-OMat"}, "values": {"log_moment_slope_with_log_volume": 1.3, "hydrostatic_bulk_modulus_GPa": 88.5}, "ground_state": {"method": "r²SCAN", "program": "dft", "energy_above_hull_meV_per_atom": 43, "magnetic_order": "antiferromagnetic"}, "notes_on_the_results": {"notes": ["With 2% less and more volume (steps of 0.02 in ln V), and the shape and atoms relaxed, in the same magnetic order, the pressure changes by +1.88 and −1.66 GPa, which is a bulk modulus of 88.5 GPa. Each 1% of volume changes a by 0.40% and c by 0.20%.", "The integral of the spin density's size, which is 1.57 μB per atom, changes by −2.59% when squeezed and by +2.60% when stretched, so d ln m/d ln V is 1.30.", "The remaining notes are on the crystal's structure and ground state.", "In its magnetic order, a distortion shifts atoms by up to 0.08 Å, which is averaged out in the structure that is given."]}, "run_times": {"this_property": ["r²SCAN relaxation in a fixed cell, 6 runs (26 atoms, 224 k-points, spin-polarised): from 2.3 min (2 steps) to 4.5 min (4 steps) on 16 vCPUs (AMD EPYC), summing to 20 min."]}}